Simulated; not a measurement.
{"material": "amorphous C₆₀B₃₀H₁₀ at 1.807 g/cm³", "nominal_atomic_percent": {"B": 30.0, "C": 60.0, "H": 10.0}, "how_its_cells_were_made": "Learned potentials (NEPs) cooled 6 melts of about 110 atoms (starting temperature 3700 to 4000 K) at 8 to 35 K/ps, at the stated density. Of several coolings of each, the amorphous one of lowest energy was annealed by the learned potential PET-MAD. The amorphous ones were 6 from NEP89. VASP, in r²SCAN+rVV10 without spin, then relaxed each glass's atoms at 0 K. Springs hindered gas molecules from forming while it was hot. The density is an input. So fast a quench leaves far more dangling bonds than a real film has, and the composition may really crystallise or unmix.", "cell": "Number 4 of 6. One cell's values scatter about the glass's.", "atoms_in_the_cell": {"B": 33, "C": 66, "H": 11}, "structure": {"method": "A learned potential's quench, last relaxed in r²SCAN+rVV10 by our DFT code.", "cubic_cell_side_angstrom": 10.217, "positions_angstrom": {"B": [[1.86, 0.45, 5.3], [3.2, 9.59, 9.31], [5.35, 2.65, 7.7], [10.06, 2.95, 8.33], [6.68, 0.66, 1.22], [6.84, 1.06, 6.08], [8.98, 8.24, 8.91], [6.35, 3.9, 3.94], [8.03, 3.13, 8.6], [9.01, 5.54, 2.51], [4.32, 4.0, 5.86], [0.94, 7.44, 8.43], [1.93, 2.58, 6.7], [2.69, 0.96, 1.43], [1.96, 3.86, 1.81], [2.2, 5.91, 9.27], [8.95, 3.83, 3.92], [6.41, 4.98, 7.46], [9.52, 6.62, 0.83], [10.05, 3.36, 5.92], [1.51, 0.85, 9.5], [1.85, 8.55, 0.72], [2.5, 6.3, 6.9], [5.19, 6.92, 6.13], [9.93, 8.61, 6.26], [4.39, 4.12, 8.74], [1.27, 4.84, 7.05], [2.64, 2.78, 4.32], [1.57, 4.53, 4.5], [6.18, 3.34, 0.09], [10.19, 10.02, 7.89], [4.5, 4.17, 1.79], [6.88, 8.82, 6.97]], "C": [[5.34, 9.09, 7.2], [1.71, 9.16, 4.69], [8.46, 0.4, 9.56], [8.9, 9.68, 5.71], [5.97, 4.07, 1.4], [4.9, 4.12, 4.39], [0.76, 3.44, 7.23], [2.53, 4.02, 3.31], [4.28, 0.36, 8.89], [8.36, 4.11, 2.44], [4.01, 4.19, 3.29], [1.88, 2.37, 1.16], [0.07, 4.03, 4.6], [5.06, 4.11, 7.25], [8.14, 6.8, 2.65], [0.84, 4.81, 1.34], [5.66, 1.31, 7.04], [7.59, 3.29, 4.64], [1.32, 0.54, 7.96], [5.05, 2.71, 9.26], [1.79, 1.01, 6.74], [2.29, 5.03, 5.86], [7.05, 7.03, 3.62], [8.42, 5.67, 8.87], [8.06, 8.81, 1.1], [0.67, 8.2, 5.07], [2.42, 0.46, 2.93], [1.94, 9.32, 3.21], [7.62, 9.9, 6.19], [6.87, 4.09, 2.46], [2.39, 1.26, 4.09], [3.24, 7.63, 7.43], [5.05, 0.22, 7.69], [1.58, 8.28, 2.28], [2.82, 8.19, 8.68], [0.31, 3.25, 9.73], [7.38, 2.52, 9.83], [4.23, 1.27, 0.97], [7.69, 4.6, 8.27], [4.48, 1.49, 9.75], [8.83, 9.27, 10.12], [8.86, 2.08, 7.75], [0.26, 6.02, 1.96], [7.17, 9.57, 1.79], [2.86, 3.41, 5.79], [8.5, 7.54, 1.53], [2.2, 10.02, 0.26], [8.13, 7.04, 8.5], [6.37, 6.41, 6.95], [9.43, 5.57, 9.9], [3.29, 4.35, 0.79], [8.87, 2.43, 6.32], [7.71, 2.23, 5.54], [0.12, 4.51, 0.12], [0.88, 7.14, 2.83], [4.49, 8.05, 6.93], [10.1, 8.45, 7.79], [3.3, 4.83, 9.71], [7.24, 7.38, 7.47], [1.97, 7.48, 9.73], [1.14, 2.21, 10.22], [5.31, 1.12, 1.78], [9.03, 0.75, 8.35], [0.39, 7.2, 4.17], [7.52, 1.22, 0.03], [1.35, 6.03, 7.95]], "H": [[9.26, 0.11, 4.9], [8.83, 3.58, 1.6], [4.75, 6.55, 5.09], [2.64, 8.79, 5.16], [6.72, 9.15, 2.68], [6.08, 7.17, 3.13], [9.86, 9.39, 0.3], [5.1, 0.93, 2.84], [6.96, 6.19, 4.31], [7.25, 7.92, 4.22], [9.91, 6.43, 4.48]]}}, "density": {"method": "It's an input.", "g_per_cm3": 1.81}, "pressure": {"method": "The static pressure at that density, in r²SCAN+rVV10 by our DFT code.", "known_error": "It was within 1.5 GPa of VASP's in 19 films. It depends on the quench, and isn't a prediction of a deposited film's stress.", "gpa": -0.9}, "thermal_conductivity": {"method": "Calculated by the harmonic theory of Allen and Feldman, in r²SCAN+rVV10 without spin, by our plane-wave PAW DFT code. That relaxed the cell's atoms again at its volume, to 0.003 eV/Å, and found its force constants by perturbation theory, at 500 eV and the k-point (¼, ¼, ¼). They were interpolated to 4×4×4 wavevectors. The long-ranged forces of the Born charges are left out in this cell, where the filled and empty levels at that k-point, which may be a defect's, lie within 0.5 eV, and the levels there are smeared by 0.05 eV. A mode's diffusivity sums its couplings to the others by the heat flux, and we gave that sum's delta function a Gaussian's standard deviation of 2.3 meV, which is four spacings of the lower half of the modes. The modes have Bose–Einstein statistics, and the structure is frozen at every temperature. Anharmonicity, the long free paths of sound waves, any electrons' heat and a film's interfaces are left out.", "known_error": "It failed its check, and can read far too low. For 17 films of silicon nitride, silicon and carbon at room temperature, it gave a median 0.7 of the measured value, and 0.4 to 1.0 for eight in ten. It told them apart no better than one constant does. Hydrogenated silicon came out at a third of the measured value, and a bulk diamond-like carbon at under a tenth. Three carbon films read 0.8 to 1.5 at room temperature, and 0.4 to 0.9 at 100 K.", "at_300_k_w_per_m_k": 1.34, "along_x_y_and_z_at_300_k_w_per_m_k": [1.13, 1.5, 1.38], "by_temperature_w_per_m_k": {"100 K": 0.387, "150 K": 0.666, "200 K": 0.927, "250 K": 1.15, "300 K": 1.34, "400 K": 1.6, "500 K": 1.77, "600 K": 1.88}}, "run_times": ["r²SCAN+rVV10 relaxation, perturbation theory and Allen–Feldman sums in our DFT code (110 atoms): 441 s on 16 vCPUs (AMD EPYC)."]}